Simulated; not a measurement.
{"formula": "Bi2TeO6", "space_group": "P2_1/c", "property": "dielectric response", "method": {"name": "r²SCAN perturbation theory, at 0 K", "program": "dft", "known_error": "In our tests of r²SCAN on salts of Pb or Bi, without spin–orbit coupling, the static permittivity was typically 17% from the measured one and up to 68% (12 crystals), and no electronic permittivity under 10 was compared with a measurement."}, "notes": ["The indices and the reflectance, at normal incidence, hold well below the gap and above the vibrations, and the polarisability is by Clausius and Mossotti's relation. A single permittivity is a mean over directions, and the single index and the reflectance follow from the mean electronic permittivity. The principal indices are listed lowest first, and the birefringence is their spread.", "Tensors have x along a and y in the plane of a and b, and a Born tensor is that of the atom at its site's listed position, with a row for each direction of the field. An element's sites are numbered in the structure's order.", "The listed frequencies are harmonic, at Γ and transverse, with each degenerate set given once. Stability away from Γ wasn't calculated.", "The remaining notes are on the crystal's structure and ground state.", "With spin–orbit coupling a gap in r²SCAN is usually too narrow, so it needn't be nearer the real one than the gap without."], "caution": "Some of these results are doubtful; see the notes after them.", "values": {"static_permittivity": 14.1, "electronic_permittivity": 4.17, "ionic_permittivity": 9.97, "refractive_index": 2.04, "principal_refractive_indices": [2.002, 2.005, 2.117], "birefringence": 0.115, "reflectance_below_the_gap": 0.117, "electronic_polarisability_Å3_per_formula_unit": 17.9, "static_permittivity_tensor": [[16.9, 0, 1.7], [0, 13.7, 0], [1.7, 0, 11.8]], "electronic_permittivity_tensor": [[4.46, 0, 0.1], [0, 4.01, 0], [0.1, 0, 4.04]], "born_charges_e": [{"site": "Bi", "mean": 4.03, "tensor": [[4.33, 0, 0.11], [0.17, 4.05, -0.88], [0.26, -1.06, 3.71]]}, {"site": "Te", "mean": 4.9, "tensor": [[5.92, -0.88, 0.71], [-0.91, 3.91, 1.31], [-0.18, -0.63, 4.88]]}, {"site": "O1", "mean": -2.19, "tensor": [[-1.98, -0.65, 0.07], [-0.57, -2.72, -0.88], [0, -1.1, -1.87]]}, {"site": "O2", "mean": -2.04, "tensor": [[-2.57, -0.05, -1.12], [0.09, -1.81, 0.13], [-0.75, 0.36, -1.75]]}, {"site": "O3", "mean": -2.25, "tensor": [[-2.73, 0.07, 0.59], [-0.06, -1.48, 0.3], [0.58, 0.14, -2.53]]}], "infrared_active_frequencies_cm-1": [49, 59, 82, 114, 128, 156, 162, 171, 181, 261, 265, 293, 306, 333, 340, 404, 439, 460, 473, 500, 519, 610, 614, 615, 617, 649, 680], "permittivity_that_each_adds": [0.59, 0.08, 0.38, 0.62, 1.63, 0.0, 1.46, 0.03, 1.29, 0.54, 0.08, 0.34, 0.01, 0.08, 0.71, 0.51, 0.01, 0.49, 0.32, 0.19, 0.08, 0.15, 0.18, 0.0, 0.15, 0.04, 0.01], "other_optical_frequencies_cm-1": [39, 77, 85, 98, 110, 117, 141, 164, 261, 273, 284, 339, 404, 407, 458, 460, 491, 539, 553, 560, 573, 627, 690, 691], "highest_polar_longitudinal_frequency_cm-1": 702}, "measured": ["Measured on Bi2TeO6 (phase not stated): static permittivity 56 (ceramic, microwave frequency, sintered in oxygen)."], "structure": {"cell": {"a": 5.453, "b": 6.813, "c": 9.426, "beta": 123.48}, "sites": [["Bi", "4e", 0.2901, 0.1055, 0.7693], ["Te", "2a", 0, 0, 0], ["O", "4e", 0.1354, 0.0913, 0.2248], ["O", "4e", 0.2648, 0.7799, 0.0977], ["O", "4e", 0.3117, 0.1455, 0.0067]], "relaxed_in": "r²SCAN", "starting_structure": "a calculated one from the Open Quantum Materials Database"}, "ground_state": {"method": "r²SCAN", "program": "dft", "energy_above_hull_meV_per_atom": 27, "magnetic_order": "none"}, "notes_on_the_results": {"notes": ["The k-mesh may be coarse for the vibrations. It wasn't refined further, since a small error in their forces would change the static permittivity by under 4%.", "Of the 9.97 that the ions add to the mean permittivity, 1.63 comes from the vibration at 128 cm⁻¹ (kinetic energy 47% Te, 30% Bi and 23% O), 1.46 from that at 162 cm⁻¹ (37% O, 32% Bi and 31% Te) and 1.29 from that at 181 cm⁻¹ (43% Te, 29% O and 28% Bi). The lowest vibration that adds 0.1 or more is at 49 cm⁻¹ (73% Bi and 17% Te), and adds 0.59. The polar vibrations' mean frequency, weighted by what each adds and taken over inverse squares, is 129 cm⁻¹.", "The lowest optical vibration's kinetic energy is 84% Bi and 16% O, and the highest one's 100% O.", "The structure's symmetry forbids piezoelectricity.", "The remaining notes are on the crystal's structure and ground state.", "The crystal's relaxation moved far from the starting structure.", "The crystal lies 27 meV per atom above another structure of this formula, one from our own calculations in space group P2_1/c too but with its atoms arranged differently.", "Another structure of this formula, one from the Materials Project in space group Cmce, lies 19 meV per atom below the crystal.", "Without spin–orbit coupling, a wide gap in r²SCAN of an oxide of Bi is typically within about 10% of the measured edge of absorption."]}, "run_times": {"this_property": ["r²SCAN DFPT Γ-point phonons, permittivity and Born charges with their ground state (18 atoms, 36 k-points, further k-points of its own for the field's response): 46 s on 16 vCPUs (AMD EPYC)."]}}